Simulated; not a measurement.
{"formula": "ZrCoRhAl", "space_group": "F-43m", "property": "magnetic ground state among collinear orders", "method": {"name": "r²SCAN", "program": "dft", "known_error": "On metals of V to Ni other than oxides and halides in our tests, it told rightly whether a magnet has a net moment or is an antiferromagnet in 82 of 96, made strong magnets' net moments 14% too large on average, and gave moments to 13 of 22 that have no magnetic order. Its competing phases and elements may have used any of our builds. Put on one zero, their energies agreed within 0.13 meV per atom in nine of ten, but about one magnetic run in fifty ended in another state."}, "notes": ["The moments are spins alone, and a site's is that within a sphere whose radius is about 0.4 of its atom's shortest bond.", "Plain r²SCAN's moments in the antiferromagnetic metals that we tested were about right where the measured ones are large, but 1 to 2 μB too high where those are about 2 μB or less. Plain r²SCAN also gives moments, small or large, to many metals that have no magnetic order."], "caution": "Some of these results are doubtful; see the notes after them.", "structure": {"cell": {"a": 6.207}, "sites": [["Zr", "4a", 0, 0, 0], ["Co", "4c", 0.25, 0.25, 0.25], ["Rh", "4d", 0.75, 0.75, 0.75], ["Al", "4b", 0.5, 0.5, 0.5]], "relaxed_in": "r²SCAN", "starting_structure": "a calculated one from the Open Quantum Materials Database"}, "values": {"magnetic_order": "antiferromagnetic", "kind_of_order_is_decided_in_this_method": true, "net_moment_μB_per_formula_unit": 0.0, "site_moments_μB": {"Co": [1.43, -1.43], "Rh": [0.12, -0.12]}, "list_of_orders": [{"order": "the ground state's order (spins opposed in 2/3 of the Co–Co pairs at 4.39 Å and none at 6.21 Å)", "energy_meV_per_magnetic_atom": -44}, {"order": "parallel spins", "energy_meV_per_magnetic_atom": 0}, {"order": "spins opposed in 2/3 of the Co–Co pairs at 4.39 Å and 1/3 at 6.21 Å", "energy_meV_per_magnetic_atom": 26}, {"order": "spins opposed in half of the Co–Co pairs at 4.39 Å and all at 6.21 Å", "energy_meV_per_magnetic_atom": 190}]}, "ground_state": {"method": "r²SCAN", "program": "dft", "energy_above_hull_meV_per_atom": 0}, "notes_on_the_results": {"notes": ["By their coarse meshes of k-points, the list's energies can be several meV off.", "Spins are opposed in 2/3 of the Co–Co pairs at 4.39 Å and in none at 6.21 Å. The spins form alternating (100) layers, 3.1 Å apart.", "This is the lowest state found from five collinear starts. The list's distances and energies, per Co, are from rougher runs with fewer k-points, on the structure relaxed from parallel spins. With the full k-points, and relaxed only where that promised a gain, this state lies 45 meV per Co below parallel spins. Relaxing this order promised next to no gain, so its structure is the one to which the parallel start relaxed. The list leaves out the state without moments, which lies at +338."]}}